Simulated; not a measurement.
{"series": "Ti(N(CH3)2)2Cl2* + Al* → Ti(N(CH3)2)2Cl* + AlCl*, on the clean faces of conductors", "what_changes": "the face", "about": "These values are gathered from the members' own records, and the series may have further members that aren't given here. A pair of members is compared in the methods that have both. The methods disagree on it if two put it in opposite orders, each by more than any stated margin, and it's otherwise too close to tell if one is within that margin. Signs are counted likewise. A percentage is null where the mean size is within the margin. Agreement between methods doesn't show that they're right.", "quantities": [{"quantity": "the reaction's energy, in eV", "methods_and_checks": ["Plane-wave PAW DFT. rev-vdW-DF2 made the structures and vibrations, from starts that learned potentials proposed, and r²SCAN+rVV10, optB88-vdW and RPBE are single points on those structures. optB88-vdW is close kin to rev-vdW-DF2, so their agreement shows little, and RPBE has no dispersion, so it binds large fragments too weakly. A star marks what is adsorbed. Each fragment is alone in its cell on a clean face, where a film that grows is crowded and rough. Energies are electronic, with no zero-point energy unless they say so. Against 9 binding energies of H, O and small molecules on Ru, Rh and Ir, derived from measurements, the mean absolute error was 0.33 eV (29% of the mean size) in rev-vdW-DF2, 0.49 (43%) in r²SCAN+rVV10, 0.33 (29%) in optB88-vdW and 0.29 (25%) in RPBE. In rev-vdW-DF2, all of them were too strong. RPBE's error is mostly that of NH₃ and two alkanes, which it binds too weakly or not at all. In rev-vdW-DF2, 7 differences between them of over 0.2 eV (0.61 on average) were 25% off, and 100% had the right sign. So rev-vdW-DF2 missed our pass mark (0.2 eV and 25%, with differences under 50% off and 85% right in sign). Trends between faces are barely tested. No measured case had a halogen, a precursor or a large ligand, or was on Mo or a compound. In all 26 whole reactions that were checked against tabulated enthalpies (of metal halides, carbonyls and RuO₄), all four methods put the way from the gaseous precursor to the film too far uphill, by a mean 1.6 to 1.9 eV a molecule (47% to 57% of the mean size). Their spread doesn't show this error, and how it's shared among the steps is unknown."], "members": [{"member": "Al₃Ti(110)", "rev-vdW-DF2": -0.13, "r²SCAN+rVV10": -0.19, "optB88-vdW": -0.13, "RPBE": -0.48}, {"member": "γ-TiAl(110)", "rev-vdW-DF2": -0.58, "r²SCAN+rVV10": -0.71, "optB88-vdW": -0.58, "RPBE": -0.95}]}, {"quantity": "the barrier, as the rise from the reactants to the highest of them, the top and the products, in eV"}]}